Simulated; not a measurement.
{"material": "amorphous Fe₃₆Co₃₄B₃₀", "nominal_atomic_percent": {"B": 30.0, "Co": 34.0, "Fe": 36.0}, "how_its_cells_were_made": "The learned potential PET-OMat-S 1.0 cooled 4 melts of about 100 atoms (starting temperature 2500 to 2700 K) at 68 to 73 K/ps, with its pressure corrected to DFT's, to 45% of their starting temperature, and then to 300 K in a few ps. VASP, in r²SCAN at one k-point, with collinear spin from a ferromagnetic start, then relaxed each glass's atoms and volume at 0 K. So fast a quench leaves more disorder than a real glass has, and the composition may really crystallise or unmix.", "cell": "Number 4 of 4. One cell's values scatter about the glass's.", "atoms_in_the_cell": {"B": 30, "Co": 34, "Fe": 36}, "structure": {"method": "A learned potential's quench, relaxed in r²SCAN by VASP.", "cubic_cell_side_angstrom": 9.838, "positions_angstrom": {"B": [[5.1, 2.85, 6.48], [2.84, 3.51, 3.59], [3.86, 6.38, 8.31], [5.68, 5.23, 2.89], [1.95, 2.5, 6.2], [1.92, 5.59, 1.89], [4.21, 7.26, 9.78], [3.86, 6.13, 5.18], [1.01, 5.97, 7.93], [2.61, 3.54, 9.3], [2.41, 9.63, 1.86], [8.82, 2.29, 1.33], [7.06, 1.69, 8.21], [7.9, 2.5, 4.33], [5.77, 2.18, 2.09], [4.01, 0.49, 4.52], [9.4, 1.25, 3.99], [8.31, 6.19, 6.14], [2.56, 5.23, 8.5], [6.29, 8.27, 2.38], [7.66, 7.99, 3.45], [3.63, 0.35, 8.0], [8.9, 4.99, 2.94], [0.42, 8.23, 4.8], [8.48, 1.26, 7.07], [7.99, 8.54, 9.23], [1.8, 8.54, 5.88], [5.98, 8.61, 6.27], [7.26, 4.53, 9.13], [0.57, 0.62, 9.39]], "Co": [[3.63, 9.16, 0.28], [1.03, 4.75, 3.48], [8.11, 8.48, 1.43], [5.69, 5.97, 8.86], [5.96, 4.59, 0.91], [2.01, 9.4, 3.86], [7.85, 0.71, 5.2], [7.04, 2.61, 6.25], [2.22, 7.15, 9.29], [5.87, 1.9, 4.17], [0.79, 1.53, 7.61], [6.99, 9.65, 7.69], [5.08, 0.7, 6.34], [4.59, 3.56, 2.74], [2.63, 0.58, 6.14], [0.3, 0.17, 5.66], [8.49, 0.63, 0.09], [4.36, 2.69, 0.49], [0.72, 1.14, 1.96], [2.59, 7.46, 1.8], [7.4, 6.18, 2.51], [8.94, 5.42, 8.14], [7.43, 7.3, 7.65], [5.79, 3.3, 8.37], [4.6, 8.4, 7.93], [0.17, 7.42, 6.66], [3.74, 2.45, 5.08], [3.44, 2.32, 7.73], [9.36, 9.17, 3.36], [9.38, 3.02, 3.04], [0.9, 8.9, 0.78], [5.29, 0.9, 8.95], [8.03, 4.54, 4.78], [5.15, 6.81, 1.62]], "Fe": [[5.63, 0.32, 1.47], [9.59, 2.71, 5.75], [0.95, 5.07, 0.09], [6.06, 9.37, 4.22], [9.29, 9.35, 7.9], [7.7, 1.06, 2.58], [5.34, 6.6, 6.53], [7.67, 6.46, 0.21], [0.1, 6.67, 1.88], [2.5, 1.29, 9.83], [8.65, 4.35, 0.92], [2.19, 3.41, 1.65], [7.08, 3.64, 2.79], [3.92, 8.36, 5.43], [8.01, 8.28, 5.55], [1.94, 6.92, 4.32], [1.85, 9.09, 8.03], [9.11, 6.65, 4.23], [8.57, 3.12, 8.21], [6.92, 4.85, 6.94], [0.49, 2.69, 9.83], [2.59, 6.72, 6.77], [4.11, 4.61, 7.12], [3.61, 5.21, 0.5], [2.48, 4.49, 5.35], [1.53, 2.02, 4.16], [5.75, 6.93, 4.18], [9.73, 7.37, 9.2], [3.56, 5.62, 3.18], [1.31, 3.87, 7.65], [4.17, 8.71, 2.93], [0.28, 5.14, 5.94], [6.07, 8.4, 9.82], [5.33, 4.49, 4.93], [3.53, 1.38, 2.63], [6.96, 2.45, 0.4]]}}, "density": {"method": "The volume that VASP's r²SCAN gave after the learned potential's quench.", "known_error": "Against 31 measured amorphous metals it was 3% high on average, and its root-mean-square error in a change was 9%.", "g_per_cm3": 7.57}}